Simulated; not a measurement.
{"formula": "Na2PaHfTe4", "space_group": "P2/m", "property": "band gap", "method": {"name": "HSE06, without phonons or spin–orbit coupling", "program": "dft", "known_error": "In our tests HSE06 left no gap in two magnets that are measured to have one of about 1 eV or more."}, "notes": ["The calculation keeps the crystal's symmetry, so it could miss a gap that needs orbitals or charges to order, or atoms to pair.", "The remaining notes are on the crystal's structure and ground state.", "Few compounds of Pa have been made, so a missing competing phase is likelier than usual.", "A partly filled 5f shell has several states in r²SCAN, and a calculation can end in one that is up to 0.1 eV per atom above the lowest, with another gap and another ranking of the magnetic orders. In our tests, r²SCAN's volumes for metals with moments on uranium, plutonium or americium ran from 6% too small to 15% too large.", "The ground state's moments on protactinium are the spins alone, without the orbital moments that spin–orbit coupling brings. The real moments on protactinium, and their order, may be quite different, and in many such metals they vanish.", "DFT can miss strong correlation in the 5f bands of protactinium, so the real states at the Fermi level may be quite different.", "r²SCAN+rVV10 can give a metal moments that are too large, or that the real one lacks, and can choose the wrong order."], "caution": "The crystal's structure or ground state is in some doubt; see the notes after the results.", "structure": {"cell": {"a": 7.257, "b": 4.17, "c": 8.075, "beta": 107.05}, "sites": [["Na", "1a", 0, 0, 0], ["Na", "1e", 0.5, 0.5, 0], ["Pa", "1f", 0, 0.5, 0.5], ["Hf", "1g", 0.5, 0, 0.5], ["Te", "2m", 0.2619, 0, 0.7408], ["Te", "2n", 0.2727, 0.5, 0.2712]], "relaxed_in": "r²SCAN+rVV10", "starting_structure": "a calculated one from the Alexandria database"}, "values": {"band_gap_eV": 0.0}, "ground_state": {"method": "r²SCAN+rVV10", "program": "dft", "energy_above_hull_meV_per_atom": 62, "band_gap_eV": 0.0, "band_gap_with_spin_orbit_eV": 0.0, "magnetic_order": "ferromagnetic", "kind_of_order_is_decided_in_this_method": false}, "notes_on_the_results": {"notes": ["It isn't counted as a half-metal in HSE06: the minority spin has a gap of 1.45 eV, but the Fermi level lies at or beyond its upper edge.", "The remaining notes are on the crystal's structure and ground state.", "The magnetic order is undecided, since the lowest states are too close to rank with confidence."]}, "run_times": {"this_property": ["HSE06 single point with band energies, 2 runs (8 atoms, 72 k-points, bands at 6 k-points, spin-polarised): 5.2 to 19 min each on 16 vCPUs.", "PBEsol+U single point, 3 runs (8 atoms, 12 k-points, spin-polarised): 13 s to 2.3 min each on 4 vCPUs (Intel Xeon), summing to 2.8 min.", "PBEsol+U search for the lowest filling of the orbitals (8 atoms, 12 k-points, spin-polarised, light settings): 81 s on 4 vCPUs (Intel Xeon).", "Together these used 6.6 vCPU-hours."]}}